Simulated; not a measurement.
{"formula": "LiCa2Ge3", "space_group": "Pnnm", "property": "Bader charges", "method": {"name": "r²SCAN, with Bader's analysis of the density", "program": "our DFT code", "known_error": "In our tests on over 100 crystals, our DFT code's and VASP's mean charges of an element differed by 0.01 e in the median, and by about 0.3 e at most, in perchlorates, where our DFT code's match a calculation with all the electrons."}, "notes": ["Sites are numbered by element in the order of the structure's list, and are given only where an element's atoms differ by 0.05 e or more.", "A Bader charge is not an oxidation state: in a salt it's usually smaller, and in an alloy it also counts how the atoms share the space.", "Our own script averages the atoms' charges, and gives any maximum of the density on a bond between two like atoms of a non-metal or metalloid to those atoms.", "Electrons between the atoms, as in an electride, count as an atom's unless the density has a maximum there."], "caution": "The crystal's structure or ground state is in some doubt; see the notes after the results.", "values": {"mean_charges_e": {"Li": 0.85, "Ca": 1.38, "Ge": -1.2}, "charges_of_unlike_sites_e": {"Ca1": 1.41, "Ca2": 1.35, "Ge1": -1.26, "Ge2": -1.18, "Ge3": -1.17}, "mean_basin_volumes_Å3": {"Li": 3.9, "Ca": 14.9, "Ge": 33.4}}, "structure": {"cell": {"a": 10.7, "b": 11.352, "c": 4.41}, "sites": [["Li", "4g", 0.1379, 0.2178, 0], ["Ca", "4g", 0.1782, 0.9287, 0], ["Ca", "4g", 0.4472, 0.1478, 0], ["Ge", "4g", 0.1107, 0.4555, 0], ["Ge", "4g", 0.2438, 0.6412, 0], ["Ge", "4g", 0.4715, 0.6043, 0]], "relaxed_in": "r²SCAN", "starting_structure": "a measured one from the Crystallography Open Database"}, "ground_state": {"method": "r²SCAN", "program": "our DFT code", "energy_above_hull_meV_per_atom": 0, "magnetic_order": "none"}, "notes_on_the_results": {"notes": ["The remaining notes are on the crystal's structure and ground state.", "Learned potentials relaxed some other structures of this formula and put them higher, and DFT didn't calculate them, so one may still be lower."]}, "run_times": {"this_property": ["Our DFT code, r²SCAN single point with Bader charges (24 atoms, 192 k-points): 31 s on 16 vCPUs (AMD EPYC)."]}}